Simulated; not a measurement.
{"formula": "Y8PtAs3Se4", "space_group": "R-3m", "property": "magnetic ground state among collinear orders", "method": {"name": "r²SCAN", "program": "dft", "known_error": "On metals with no moment on V to Ni or in an f shell in our tests, it told rightly whether a magnet has a net moment or is an antiferromagnet in 4 of 7, gave moments to 7 of 18 that have no magnetic order, and made weak magnets' moments several times too large. Its competing phases and elements may have used any of our builds. Put on one zero, their energies agreed within 0.13 meV per atom in nine of ten, but about one magnetic run in fifty ended in another state."}, "notes": ["The moments are spins alone, and a site's is that within a sphere whose radius is about 0.4 of its atom's shortest bond.", "A label such as Y2 counts that element's sites, in the structure's order.", "The values with spin–orbit coupling rest on a further run, with no atom moved and the spins started along c. All the others leave it out.", "The polarisation is averaged over about 0.1 eV."], "caution": "Some of these results are doubtful; see the notes after them.", "structure": {"cell": {"a": 8.18, "c": 20.275}, "sites": [["Y", "6c", 0, 0, 0.2544], ["Y", "18h", 0.1638, 0.8362, 0.079], ["Pt", "3a", 0, 0, 0], ["As", "9e", 0.5, 0, 0], ["Se", "3b", 0, 0, 0.5], ["Se", "9d", 0.5, 0, 0.5]], "relaxed_in": "r²SCAN", "starting_structure": "a calculated one from the Alexandria database"}, "values": {"magnetic_order": "ferromagnetic", "kind_of_order_is_decided_in_this_method": false, "net_moment_μB_per_formula_unit": 0.69, "magnetisation_T": 0.021, "site_moments_μB": {"Y2": 0.04}, "spin_polarisation_at_fermi_level_percent": 10, "with_spin_orbit": {"net_spin_moment_μB_per_formula_unit": 0.32}, "without_it_on_the_same_k_points": {"net_spin_moment_μB_per_formula_unit": 1.09}, "list_of_orders": [{"order": "parallel spins", "energy_meV_per_magnetic_atom": -3.3}, {"order": "no moments", "energy_meV_per_magnetic_atom": 0}]}, "ground_state": {"method": "r²SCAN", "program": "dft", "energy_above_hull_meV_per_atom": 31}, "notes_on_the_results": {"notes": ["By their coarse meshes of k-points, the list's energies can be several meV off.", "The magnetic order is undecided, since the lowest states are too close to rank with confidence. One of them has no moments, and the values are for another. The pairs that Se bridges at over 140° are Y–Se–Y at 5.88 Å (180°) and 5.98 Å (180°). DFT often gives a metal weak moments that the real one lacks, so this one's may not be real.", "No state is clearly lower than this one, of those found from eight collinear starts. The list's distances and energies, per magnetic atom, are from rougher runs with fewer k-points, on the structure relaxed from parallel spins. With the full k-points, and relaxed only where that promised a gain, the best other state lies 0.8 meV per magnetic atom higher. One rougher run, whose opposed spins are slight within the atomic spheres, ended 1.0 meV per magnetic atom above parallel spins, and isn't counted among the other states. The atoms that count as magnetic here are 3/4 of the Y.", "Its states at the Fermi level have no value with spin–orbit coupling, since the ground state and the further runs with it and without it don't all have the same net moment, which may or may not be the coupling's doing."]}}